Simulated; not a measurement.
{"formula": "Ti4V3Cr5", "space_group": "Amm2", "property": "Bader charges", "method": {"name": "r²SCAN, with Bader's analysis of the density", "program": "our DFT code", "known_error": "In our tests on over 100 crystals, our DFT code's and VASP's mean charges of an element differed by 0.01 e in the median, and by about 0.3 e at most, in perchlorates, where our DFT code's match a calculation with all the electrons."}, "notes": ["Sites are numbered by element in the order of the structure's list, and are given only where an element's atoms differ by 0.05 e or more.", "A Bader charge is not an oxidation state: in a salt it's usually smaller, and in an alloy it also counts how the atoms share the space.", "Our own script averages the atoms' charges, and gives any maximum of the density on a bond between two like atoms of a non-metal or metalloid to those atoms.", "Electrons between the atoms, as in an electride, count as an atom's unless the density has a maximum there.", "The remaining notes are on the crystal's structure and ground state.", "r²SCAN puts the magnetic metals Cr, Fe and Co too low in energy beside many of their compounds, so one that has been made can seem unstable, most of all where that element is among its competing phases."], "caution": "The crystal's structure or ground state is in some doubt; see the notes after the results.", "structure": {"cell": {"a": 7.986, "b": 4.87, "c": 8.55}, "sites": [["Ti", "4c", 0.1916, 0, 0], ["Ti", "4c", 0.316, 0, 0.3321], ["V", "2a", 0, 0, 0.4927], ["V", "4c", 0.2534, 0, 0.6676], ["Cr", "2b", 0.5, 0, 0.8385], ["Cr", "4d", 0, 0.2444, 0.2502], ["Cr", "4e", 0.5, 0.2428, 0.0804]], "relaxed_in": "r²SCAN", "starting_structure": "a guess, made by putting other elements into another crystal's structure, and relaxing or resizing it with learned potentials"}, "values": {"mean_charges_e": {"Ti": 1.2, "V": -0.18, "Cr": -0.85}, "charges_of_unlike_sites_e": {"Cr1": -0.8, "Cr2": -0.94, "Cr3": -0.79}, "mean_basin_volumes_Å3": {"Ti": 11.0, "V": 14.2, "Cr": 15.9}}, "ground_state": {"method": "r²SCAN", "program": "our DFT code", "energy_above_hull_meV_per_atom": 87, "magnetic_order": "antiferromagnetic", "kind_of_order_is_decided_in_this_method": false}, "notes_on_the_results": {"notes": ["The remaining notes are on the crystal's structure and ground state.", "The magnetic order is undecided, since the lowest states are too close to rank with confidence. DFT often gives a metal weak moments that the real one lacks, so this one's may not be real."]}, "run_times": {"this_property": ["Our DFT code, r²SCAN single point with Bader charges (12 atoms, 600 k-points, spin-polarised): 3.0 min on 16 vCPUs (AMD EPYC)."]}}